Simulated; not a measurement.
{"formula": "BaAgAuTe2", "space_group": "Cmme", "property": "effective masses", "method": {"name": "r²SCAN+rVV10 without spin–orbit coupling or phonons, as the bare bands' conductivity masses, averaged over each edge's carriers at 300 K", "program": "The DFT code and BoltzTraP2 26.3.1", "known_error": "In our tests against HSE06 with spin–orbit coupling, r²SCAN's mean masses were 8% off for the electrons of 12 semiconductors and 13% off for the holes of nine, which were mostly too light."}, "notes": ["A carrier's mass is the harmonic mean over directions.", "The distance to the next band is the least at one k-point, among the states within 0.1 eV of the edge.", "Spin–orbit coupling on its heavy atoms can change the masses markedly.", "Coordinates of k are in the reciprocal axes of the conventional cell.", "The remaining notes are on the crystal's structure and ground state.", "r²SCAN+rVV10 puts Cu's and Ag's filled d levels too high, so such a compound's gap is typically 0.6 to 1.1 eV too narrow, and can close."], "values": {"electron_mass_mₑ": 0.29, "electron_masses_by_direction_mₑ": {"along b": 0.15, "along c": 0.55, "along a": 0.58}, "electron_density_of_states_mass_mₑ": 0.9, "effective_density_of_conduction_states_at_300_K_per_cm3": 2.1e+19, "conduction_bottom_at": "near k = (0.4, 1, 0.43)", "distance_to_the_next_conduction_band_eV": 0.17, "hole_mass_mₑ": 0.35, "hole_masses_by_direction_mₑ": {"along a": 0.24, "along b": 0.26, "along c": 1.4}, "hole_density_of_states_mass_mₑ": 0.42, "effective_density_of_valence_states_at_300_K_per_cm3": 6.9e+18, "valence_top_at": "zone-boundary point k = (0, 0, 0.5)", "distance_to_the_next_valence_band_eV": 0.75}, "structure": {"cell": {"a": 6.243, "b": 15.348, "c": 6.204}, "sites": [["Ag", "4a", 0.25, 0, 0], ["Ba", "4g", 0, 0.25, 0.2598], ["Au", "4d", 0, 0, 0.5], ["Te", "8m", 0, 0.1314, 0.7621]], "relaxed_in": "r²SCAN+rVV10", "starting_structure": "a calculated one from the Alexandria database"}, "ground_state": {"method": "r²SCAN+rVV10", "program": "dft", "energy_above_hull_meV_per_atom": 93, "magnetic_order": "none"}, "run_times": {"this_property": ["r²SCAN+rVV10 single point with band energies, 6 runs (10 atoms, 72 k-points): from 10 s (bands at 42 k-points) to 22 s (bands at 320 k-points) on 16 vCPUs (AMD EPYC), summing to 96 s.", "r²SCAN+rVV10 single point with band energies (10 atoms, 72 k-points, bands at 1 k-point): 14 s on 4 vCPUs (AMD EPYC).", "BoltzTraP2, band interpolation and Boltzmann transport (10 atoms, 4 bands, 740 irreducible k-points): 15 s on 4 vCPUs (AMD EPYC).", "Together these used 28 vCPU-minutes."]}}